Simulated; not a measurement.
{"material": "Fm-3m Ca(111) on Pm-3n Mo₃Ge(111)", "family": "joints between two conductors", "design": {"substrate": "Mo3Ge", "film": "Ca", "fit": 1}, "method": "One abrupt interface between two stoichiometric slabs in vacuum, at 0 K, with the film strained to the substrate. Indices are on the axes of each space group's standard setting. Each crystal was relaxed beforehand in r²SCAN+rVV10 in VASP. The learned potential PET-MAD ranked its faces and endings, and with D3 chose the arrangement, and but for magnetic metals and some other magnets set the film's thinning and inner displacements and each slab's far face, which DFT holds as they are. r²SCAN+rVV10 in our DFT code (PAW, 480 eV, dipole correction) relaxed up to 6 Å on each side of the interface, and the same atoms of each slab alone, for up to three pairs of endings. The values are those of the pair with the highest work of separation less the cost of its two cuts, which is the potential's less what the bare slabs gain in DFT.", "check_against_measurements": {"summary": "The works were compared with published values for 30 pairs. The 6 pairs of solid elements, whose values rest on estimated surface energies, were 0.27 J/m² off (root mean square), but the 24 of a metal on a carbide, nitride or boride, mostly measured as liquid drops and then raised by 28% (the median by which the solid metals' calculated surface energies exceed their liquids' measured surface tensions), were 1.3 J/m² too high on average, and their differences hardly beat predicting none (1.15 against 1.26 J/m²). The work functions of 41 faces, nearly all of elements, were 0.31 eV off, and 0.11 eV too low on average. Works between other compounds, and the distance, are unchecked. About a fifth of the library was added after this comparison: most of its magnets, ordered alloys and semimetals, every crystal of over 24 atoms, and those with Pr, Nd or a noble gas.", "properties": {"work of separation": {"bar": "missed, with an error in a change of 1.18 J/m², against a bar of 0.45 and 1.44 for predicting no change", "least_change_taken_as_resolved": "1.45 J/m²"}, "contact potential": {"bar": "missed, with an error in a change of 0.41 eV, against a bar of 0.30 and 0.82 for predicting no change", "least_change_taken_as_resolved": "0.45 eV"}}}, "warnings": ["Nothing tests how far the two crystals would react in time, or whether this interface could be grown. Other faces, endings or oxygen contents can give very different values."], "substrate": {"formula": "Mo3Ge", "space_group": "Pm-3n", "lattice_lengths_A": [4.932, 4.932, 4.932], "face": "(111)", "cells_in_the_ending": 1, "outer_planes_before_relaxing": "Ge, Mo₃ at 0.7 Å, Ge at 1.4 Å, Mo₃ at 2.1 Å", "on_the_relaxed_bare_face": "each element's outermost atom lies at a depth of 0.0 Å for Ge and 0.7 Å for Mo", "bare_work_function_eV": 4.45}, "film": {"formula": "Ca", "space_group": "Fm-3m", "lattice_lengths_A": [5.555, 5.555, 5.555], "face": "(111)", "cells_in_the_ending": 1, "outer_planes_before_relaxing": "Ca, Ca at 3.2 Å", "note": "The lattice lengths are the unstrained crystal's, and the bare levels the strained film's.", "bare_work_function_eV": 3.01}, "fit": "3 cells of Ca(111) on 1 of Mo₃Ge(111), with [11-2] along [10-1], in 42.1 Å² and 48 atoms; the film is strained by +2.5% and +2.5% in the plane and −0.7% along its normal", "values": {"work_of_separation_J_per_m2": 2.56, "shortest_distance_across_A": 2.89, "contact_potential_eV": -1.44}, "standard_errors": {}, "definitions": {"work_of_separation_J_per_m2": "The energy to part the interface into two relaxed slabs, with the film still strained.", "shortest_distance_across_A": "The shortest distance between an atom of the substrate and one of the film.", "contact_potential_eV": "The film's work function less the substrate's, on the bare faces that join."}, "search": ["the learned potential PET-MAD, with D3's dispersion, relaxed 32 placings of 2 pairs of endings, and has a work of separation of 2.49 J/m² for this one", "Mo₃Ge ends, before relaxing and in one cell of its face, in Ge, Mo₃ at 0.7 Å, Ge at 1.4 Å, Mo₃ at 2.1 Å"], "other_endings": ["in the same DFT with Mo₃Ge ending in Mo₃, Ge at 0.7 Å, Mo₃ at 1.4 Å, Ge at 2.1 Å, which ranks 0.13 J/m² behind: contact potential −1.02 eV and work of separation 2.40 J/m², with a bare work function of 4.03 eV for Mo₃Ge and Ca–Mo nearest across (its joined cell's furthest atom, of Ca, moved 0.27 Å)"], "bonding": "shortest distance across 2.89 Å (Ca–Ge, the film's atom first); contacts within 1.17 times their covalent radii and 0.7 Å of both atoms' shortest: Ca–Ge 7.1 per nm² at 2.89 Å, Ca–Mo 14.2 per nm² at 3.10–3.26 Å", "structure": {"cell_A": [[6.975, 0.0, 0.0], [-3.487, 6.04, 0.0], [0.0, 0.0, 36.0]], "symbols": "Mo Mo Mo Ge Mo Mo Mo Ge Mo Mo Mo Ge Mo Mo Mo Ge Mo Mo Mo Ge Mo Mo Mo Ge Mo Mo Mo Ge Mo Mo Mo Ge Mo Mo Mo Ge Ca Ca Ca Ca Ca Ca Ca Ca Ca Ca Ca Ca", "substrate_atoms": 36, "positions_from_the_learned_potential_A": [[4.4, 3.34, 6.54], [1.88, 2.14, 6.54], [4.19, 0.54, 6.54], [0.0, 4.02, 6.95], [2.65, 4.49, 7.7], [1.76, 0.05, 7.7], [6.05, 1.5, 7.7], [3.49, 2.01, 8.62], [0.87, 5.52, 9.14], [-1.72, 4.03, 9.14], [0.86, 2.53, 9.14], [0.0, 0.0, 9.83], [2.6, 0.48, 10.57], [5.26, 2.02, 10.57], [2.6, 3.54, 10.57], [0.0, 4.03, 11.28], [0.87, 1.51, 11.99], [5.23, -0.0, 11.99], [-2.62, 4.53, 11.99], [3.49, 2.01, 12.7], [-0.88, 2.51, 13.41], [1.75, 4.02, 13.41], [-0.88, 5.54, 13.42], [0.0, 0.0, 14.15], [4.35, 3.5, 14.82], [1.76, 2.02, 14.82], [4.34, 0.51, 14.82], [-0.0, 4.03, 15.45], [2.57, 4.51, 16.27], [-1.7, 6.01, 16.27], [-0.87, 1.56, 16.26], [3.49, 2.02, 17.12], [0.79, 5.52, 17.55], [-1.68, 3.97, 17.55], [0.89, 2.6, 17.55], [3.49, 6.04, 18.2], [2.32, 0.0, 29.46], [0.0, 4.03, 26.35], [1.17, 2.02, 23.19], [2.38, 3.95, 19.88], [-1.16, 2.02, 29.46], [0.0, 0.0, 26.35], [-2.32, 4.03, 23.19], [2.36, 0.08, 19.88], [2.32, 4.03, 29.46], [3.49, 2.01, 26.35], [4.65, 0.01, 23.19], [5.72, 2.0, 19.88]], "relaxed_positions_A": [[4.4, 3.34, 6.54], [1.88, 2.14, 6.54], [4.19, 0.54, 6.54], [0.0, 4.02, 6.95], [2.65, 4.49, 7.7], [1.76, 0.05, 7.7], [6.05, 1.5, 7.7], [3.49, 2.01, 8.62], [0.87, 5.52, 9.14], [-1.72, 4.03, 9.14], [0.86, 2.53, 9.14], [0.0, 0.0, 9.83], [2.6, 0.48, 10.57], [5.26, 2.02, 10.57], [2.6, 3.54, 10.57], [0.0, 4.03, 11.28], [0.87, 1.51, 11.99], [5.23, 0.0, 11.99], [-2.62, 4.53, 11.99], [3.49, 2.01, 12.7], [-0.88, 2.51, 13.4], [1.75, 4.02, 13.41], [-0.87, 5.55, 13.4], [0.0, 0.0, 14.16], [4.34, 3.49, 14.83], [1.79, 2.01, 14.83], [4.34, 0.54, 14.83], [0.0, 4.03, 15.44], [2.57, 4.52, 16.28], [-1.71, 6.0, 16.28], [-0.85, 1.55, 16.28], [3.49, 2.01, 17.16], [0.78, 5.5, 17.56], [-1.67, 3.96, 17.57], [0.89, 2.61, 17.56], [3.49, 6.04, 18.24], [2.33, -0.0, 29.49], [0.01, 4.02, 26.38], [1.18, 2.0, 23.21], [2.41, 3.95, 19.91], [-1.16, 2.01, 29.49], [0.01, -0.0, 26.38], [-2.33, 4.02, 23.21], [2.35, 0.11, 19.92], [2.33, 4.03, 29.49], [3.49, 2.01, 26.38], [4.66, 0.0, 23.21], [5.71, 1.98, 19.92]], "largest_force_eV_per_A": 0.056}, "run_times": ["structure search with the learned potential PET-MAD and D3 (48 atoms): 108 s on 16 vCPUs (AMD EPYC).", "r²SCAN+rVV10 relaxation of a slab in our DFT code, 2 runs (12 to 48 atoms): 23 to 516 s each on 16 vCPUs (AMD EPYC, Intel Xeon).", "r²SCAN+rVV10 single point of a slab in our DFT code, 2 runs (12 to 48 atoms): 21 to 311 s each on 16 vCPUs (AMD EPYC).", "r²SCAN+rVV10 relaxation of a slab in our DFT code, 3 runs (36 to 48 atoms): 127 to 272 s each on 16 vCPUs (AMD EPYC).", "r²SCAN+rVV10 single point of a slab in our DFT code, 3 runs (36 to 48 atoms): 45 to 103 s each on 16 vCPUs (AMD EPYC, Intel Xeon)."]}